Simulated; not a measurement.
{"formula": "Ba3Pd3In8", "space_group": "Immm", "property": "orbital make-up of the electronic states", "method": {"name": "r²SCAN, with Löwdin's projections of the states", "program": "our DFT code", "known_error": "In our tests on 61 crystals, our DFT code and VASP agreed within 0.05 eV on a centre and 1 point on a share nine times in ten, but another choice of orbitals often changes a share by 10 to 60% of itself, and typically moves a centre by 0.1 eV, or by 0.3 for an early metal's d and 0.7 for a metal's p."}, "notes": ["Our DFT code projects the states on free atoms' orbitals, made orthogonal by Löwdin's method, and our own script averages over energy, so counts and shares are approximate.", "A shell's centre is the mean energy of the middle 80% of its filled states, over all its element's atoms, and its marks are the means around their 10% and 90% points. Its count includes its share of the bonds, so a formally empty shell has one too.", "Energies are from the Fermi level, and states are counted down to −12 eV, or −17 for Ba 5p, In 5s and In 5p. A shell may have gaps between its marks, so its centre is a mean and needn't be a level. Weight in a distant band can pull a mark far out, and the centre too.", "Densities of states are of both spins, and are converged to about 5%, except beside narrow peaks and in dips. Those at the Fermi level are averaged over about 0.1 eV, so beside a steep edge they take in its tail.", "The rest of the states lies in shells that aren't named, such as most elements' outer s, or in no orbital, as between the atoms. Most metals' empty p shells aren't projected on, so their neighbours' counts and shares take in part of that weight.", "The empty d shell of Ba is projected on for the shares, and not for the counts.", "The d shell of Ba is wide enough to take in part of the neighbours' states, so its weight at the Fermi level can be too high.", "These states are calculated without spin–orbit coupling, which would split Ba 5p and In 5p."], "structure": {"cell": {"a": 4.81, "b": 11.52, "c": 13.625}, "sites": [["Ba", "2a", 0, 0, 0], ["Ba", "4i", 0, 0, 0.3353], ["Pd", "2d", 0.5, 0, 0.5], ["Pd", "4h", 0, 0.2497, 0.5], ["In", "8l", 0, 0.2861, 0.1103], ["In", "8l", 0, 0.3576, 0.3219]], "relaxed_in": "r²SCAN", "starting_structure": "a calculated one from the Alexandria database"}, "values": {"filled_shells": {"Ba 5p": {"electrons_per_atom": 5.9, "centre_eV": -13.76, "lower_mark_eV": -14.1, "upper_mark_eV": -13.1}, "Pd 4d": {"electrons_per_atom": 9.5, "centre_eV": -2.79, "lower_mark_eV": -3.8, "upper_mark_eV": -1.9}, "In 5s": {"electrons_per_atom": 1.2, "centre_eV": -5.54, "lower_mark_eV": -7.8, "upper_mark_eV": -1.8}, "In 5p": {"electrons_per_atom": 2.3, "centre_eV": -2.48, "lower_mark_eV": -7.1, "upper_mark_eV": -0.4}}, "states_at_the_fermi_level_per_eV_per_atom": 0.28, "mean_states_per_eV_per_atom_in_ranges_from_the_fermi_level": {"−1.5 to 0 eV": 0.51, "−0.3 to 0 eV": 0.38, "0 to 0.3 eV": 0.28, "0 to 1.5 eV": 0.41}, "shares_at_the_fermi_level_percent": {"In 5p": 60, "Ba 5d": 21, "Pd 4d": 8, "In 5s": 5, "the rest": 5}, "states_at_the_fermi_level_per_eV_per_atom_of_its_element": {"Ba 5d": 0.28, "Pd 4d": 0.11, "In 5s": 0.024, "In 5p": 0.29}}, "ground_state": {"method": "r²SCAN", "program": "our DFT code", "energy_above_hull_meV_per_atom": 45, "magnetic_order": "none"}, "notes_on_the_results": {"notes": ["Within 1.5 eV of the Fermi level the density of states, per eV and atom and averaged over about 0.1 eV, is highest (0.65) at −0.55 eV. Within 1.5 eV of the Fermi level it is lowest (0.27) at +0.10 eV."]}, "run_times": {"this_property": ["Our DFT code, r²SCAN single point with density of states, 2 runs (14 atoms, 8×8×8 k-mesh, 15×15×15 k-mesh for the density of states): 4.7 to 5.7 min each on 16 vCPUs (Intel Xeon).", "Of these, the runs added for the analysis of the shells (methods run: r²SCAN) used 75 vCPU-minutes.", "Of these, the runs added for the analysis of the Fermi level (methods run: r²SCAN) used 91 vCPU-minutes.", "A calculation may also rest on runs that weren't added for it."]}}